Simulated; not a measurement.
{"formula": "BaGeO3", "space_group": "C2/c", "property": "point defect", "of": {"defect": "As on Ge's site", "site": ["Ge", "8f", 0.1243, 0.4577, 0.2468]}, "method": {"name": "r²SCAN supercell at one k-point, searched from several starting structures in PBEsol, relaxed in VASP, given its energies by single points in our DFT code, corrected for its size, and set against HSE06's band edges", "program": "VASP 6.6.1 for the supercells' structures, with our DFT code for their energies, our DFT code for the band edges and the permittivity, and pydefect 0.10.1 for the correction", "known_error": "Twenty donors' levels were 0.15 eV from measured ones on average, but the seven deeper than 0.1 eV were 0.4 off and the worst 1.4; formation energies were 0.5 eV off for Schottky and Frenkel pairs, nearly all in halides, and a like calculation of neutral oxygen vacancies was 0.8 eV off. All those tests but the oxygen vacancies' had VASP's energies for the supercells, and not our DFT code's. The cells weren't relaxed again in our DFT code, which would usually change the energies only slightly."}, "notes": ["The remaining notes are on the crystal's structure and ground state.", "The gap in r²SCAN is typically 20 to 30% too narrow, by our tests."], "caution": "Some of these results are doubtful; see the notes after them.", "values": {"host_band_gap_eV": 5.42, "stable_charges": [1, -1], "transition_levels": [{"charges": "+1/-1", "above_valence_band_eV": 3.71, "below_conduction_band_eV": 1.71}], "formation_energy_with_fermi_level_at_valence_band_top_eV": {"+1": -2.38, "0": 1.97, "-1": 5.04}, "formation_energy_with_fermi_level_in_mid_gap_eV": 0.33, "growth_for_these_energies": {"favours_the_defect": "most", "chemical_potentials_from_elements_at_0_K_eV": {"As": 0.0, "Ge": -0.76}, "in_equilibrium_with": ["elemental As", "solid BaGe₄O₉ from the Materials Project", "solid Ba₃(AsO₄)₂ from the Materials Project"]}}, "structure": {"cell": {"a": 13.221, "b": 7.651, "c": 11.681, "beta": 111.69}, "sites": [["Ba", "4c", 0.25, 0.25, 0], ["Ba", "8f", 0.0869, 0.2404, 0.4993], ["Ge", "4e", 0, 0.8319, 0.25], ["Ge", "8f", 0.1243, 0.4577, 0.2468], ["O", "4e", 0, 0.3635, 0.25], ["O", "8f", 0.0479, 0.069, 0.8919], ["O", "8f", 0.1093, 0.3078, 0.7484], ["O", "8f", 0.1253, 0.409, 0.1037], ["O", "8f", 0.2212, 0.4085, 0.3885]], "relaxed_in": "r²SCAN", "starting_structure": "a calculated one from the Alexandria database"}, "ground_state": {"method": "r²SCAN", "program": "our DFT code", "energy_above_hull_meV_per_atom": 0, "magnetic_order": "none"}, "notes_on_the_results": {"notes": ["Charges from +1 to −1 were calculated, in a supercell of 90 atoms whose images lie 11.7 Å apart. There, at one mean-value k-point, away from Γ, VASP relaxed 13 defect structures with PBEsol, and then, with r²SCAN, the best at each charge that the defect held. A relaxation stops, often at its first step in the second functional, once it is predicted to gain under 4 meV more in the first or 8 meV in the second, and that gain is counted. One that runs out of steps may have up to 50 meV left. The size correction (after Kumagai and Oba) uses a static permittivity of 7.2 to 8.8 by axis. Of two sites it is on the one that is lowest at a charge of +1, by 0.01 eV in PBEsol. Its other charges were started only there, and on another site its levels may differ.", "Aligned by the mean electrostatic potential, HSE06's valence-band top lies 0.79 eV below r²SCAN's, and its conduction-band bottom 0.38 eV above r²SCAN's, whose gap is 4.25 eV with the supercell's settings. Unless it is said below, a deep level stays put while those edges move, so its depth changes by that edge's shift.", "The formation energies and levels are from single points in our DFT code with r²SCAN, at the same k-point, on the structures that VASP relaxed: the perfect cell's and the defect's at charges of +1, 0 and −1. The elements' energies are our DFT code's too, as the chemical potentials are. The structures, the spins and the orbitals that decide which states count are VASP's. So are r²SCAN's own gap and band edges above.", "The level (+1/−1) takes more than one electron at once (negative U), and there the charge 0 lies 0.64 eV higher.", "At a charge of +1, it has 4 O at 1.67 to 1.74 Å, where Ge had 4 O at 1.72 to 1.81 Å. At a charge of −1, it has 3 O at 1.74 to 1.91 Å, where Ge had 4 O at 1.72 to 1.81 Å (of which 1 O is now 3.50 Å away), and lies 1.3 Å off the site.", "At a charge of +1 at least one starting structure didn't settle, or rearranged the whole cell, and is left out.", "O₂ is taken as no richer than at 1000 K and 1 bar, and all else is at 0 K. With the Fermi level less than 2.38 eV above the valence-band top, or less than 0.38 eV below the conduction-band bottom, its energy is below zero, so it would form until it had pushed the Fermi level back.", "Only the nearest neighbours are listed, so longer bonds may be left out. HSE06 often makes so wide a gap too narrow, by a few tenths of an eV or, in the widest, by over 2 eV, so levels may lie further from one edge or both than is given, and one just inside the true gap may be missed. The edges' error also passes into the formation energies of charged states, and of those with a shallow or localised carrier."]}, "run_times": {"this_property": ["Our DFT code, r²SCAN single point (30 atoms, 18 k-points): 13 s on 4 vCPUs (AMD EPYC).", "Our DFT code, HSE06 single point with band energies (30 atoms, 15 k-points, bands at 1 k-point): 3.1 min on 16 vCPUs (AMD EPYC).", "Our DFT code, r²SCAN single point with band energies (30 atoms, 42 k-points, bands at 4 k-points): 9 s on 16 vCPUs (AMD EPYC).", "Our DFT code, r²SCAN DFPT Γ-point phonons, permittivity and Born charges with their ground state (30 atoms, 18 k-points, further k-points of its own for the field's response): 1.8 min on 16 vCPUs (AMD EPYC).", "pydefect, finite-size charge corrections, 11 runs: 2 to 3 s each on 4 vCPUs (AMD EPYC), summing to 25 s.", "Our DFT code, r²SCAN single point, 4 runs (90 atoms, 1 k-point): from 82 s to 3.9 min (spin-polarised) on 4 vCPUs (Intel Xeon), summing to 12 min.", "Its runs, timed or not, include those on the perfect crystal, and any on an element, but not those behind its hull of competing phases."]}}